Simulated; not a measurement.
{"step": "Ti(CH3CH(CH3)O)3* → Ti(CH3CH(CH3)O)2* + CH3CH(CH3)O*", "face": "C54-TiSi₂(111)", "about": "Part of a network of reactions for the thermal atomic layer deposition of TiSi2 on itself. The slab was cut from the crystal at rev-vdW-DF2's lattice (a = 4.805, b = 8.267, c = 8.541 Å), and is 6.9 Å thick, with its lowest 42% of atoms held and Si outermost. In rev-vdW-DF2 it had the lowest surface energy of 26 endings of 9 low-index faces that aren't polar, each in its smallest cell, at chemical potentials midway between those of the film's equilibria with its two neighbouring solids. In rev-vdW-DF2's tests of this slab with Cl, CO and an adatom, a finer k-mesh than the energies' moved an energy of adsorption by up to 0.01 eV (1.1%), a wider cell (where the site was the same) by 0.006 eV (0.5%), and more held layers by 0.04 eV (3.5%), where the percentages are of those energies' mean size. The film is taken to be this form of the crystal, though it may grow in another, or be amorphous.", "method": "Plane-wave PAW DFT in our DFT code. rev-vdW-DF2 made the structures and vibrations, from starts that learned potentials proposed, and r²SCAN+rVV10, optB88-vdW and RPBE are single points on those structures. optB88-vdW is close kin to rev-vdW-DF2, so their agreement shows little, and RPBE has no dispersion, so it binds large fragments too weakly. A star marks what is adsorbed. Each fragment is alone in its cell on a clean face, where a film that grows is crowded and rough. Energies are electronic, with no zero-point energy unless they say so. The slab is Ti32Si64, with its lowest 40 atoms held, in a cell of 1.82 nm² by 25 Å, with a dipole correction. Its k-mesh is 2×2 shifted for structures and 2×2 shifted for energies, which are extrapolated from a Gaussian smearing of 0.2 eV. Each energy had a search for lower electronic states. rev-vdW-DF2's also tested for a magnet, and the other methods have spin only where it found one. Wavenumbers are with the slab held still, so by the reduced mass the stretch of a bond to one of its atoms is too low, by up to about half where that atom is much the lighter. Reactants and products are each at their lowest found, and apart, from runs that aren't among those timed here. Atoms count as bonded within 1.22 times the sum of their covalent radii plus 0.1 Å, and hollows of different stacking aren't told apart.", "search": "The learned potential PET-MAD began 18 scans and 40 guesses with the bonds half made, and refined the lowest, which it also tried at 24 other places. Another learned potential climbed from 32 copies of the lowest tops. DFT tried 3 of the lowest paths, and a lower one may exist. Moves between sites and conformers are taken to be faster than the step. One calculator jumped between all these structures, which is the likely cause of any warning on its trajectory's energy.", "known_errors": ["Against 15 barriers of small molecules on Ru, Rh, Ir and NiAl, derived from measurements (three are those of functionals that match molecular beams, one of them RPBE), the mean absolute error was 0.41 eV (46% of the mean size) in rev-vdW-DF2, 0.50 (55%) in r²SCAN+rVV10, 0.35 (39%) in optB88-vdW and 0.16 (18%) in RPBE. On average rev-vdW-DF2 put the 7 from the gas 0.56 eV (77%) too low, the 5 splittings on the surface 0.29 eV (31%) too low and the 3 recombinations 0.28 eV (22%) too high. In rev-vdW-DF2, 29 differences between them of over 0.2 eV (0.87 on average) were 58% off, and 86% had the right sign. So rev-vdW-DF2 missed our pass mark (0.2 eV and 25%, with differences under 50% off and 85% right in sign). RPBE met it. Trends between faces are barely tested. No measured case had a halogen, a precursor or a large ligand, or was on Mo or a silicide.", "In all 26 whole reactions that were checked against tabulated enthalpies (of metal halides, carbonyls and RuO₄), all four methods put the way from the gaseous precursor to the film too far uphill, by a mean 1.6 to 1.9 eV a molecule (47% to 57% of the mean size). Their spread doesn't show this error, and how it's shared among the steps is unknown.", "A random 162 steps were searched again on PET-MAD alone, about three times as hard and from another seed. In rev-vdW-DF2 its top was over 0.1 eV lower (about 14% of a typical barrier) in 24, and that much higher in 11. Only 10 of the lower ones were converged saddles that lead to the products, and those were at most 0.5 eV lower.", "As a test of the program alone, VASP made r²SCAN+rVV10 single points on the same structures for 1099 steps of smaller fragments without spin. Its barriers differed from our DFT code's by a mean 0.004 eV (0.6% of their mean size), and by at most 0.03."], "outcome": "In DFT a rough band between a minimum of the reactants and one of the products showed no saddle above both, so the top is the highest minimum on it.", "top_above_the_reactants_eV": {"rev-vdW-DF2": 0.89, "r²SCAN+rVV10": 0.95, "optB88-vdW": 0.9, "RPBE": 1.28, "range": "0.39 eV, 39% of their mean size (0.06 eV without RPBE)"}, "reaction_energy_eV": {"rev-vdW-DF2": 0.46, "r²SCAN+rVV10": 0.43, "optB88-vdW": 0.51, "RPBE": 0.65, "range": "0.22 eV, 43% of their mean size (0.08 eV without RPBE)", "signs": "agree"}, "rates": {"about": "By transition-state theory, at kT/h over the highest in free energy of the top and the two sides, with no tunnelling, diffusion or count of equivalent paths. Where two fragments meet, a constant is per site, and is to be multiplied by both coverages. The adsorbate's atoms vibrate harmonically on a rigid slab, with imaginary modes and those under 50 cm⁻¹ raised to that, which understates the entropy of what is loosely bound.", "°C": [200, 300, 400], "forward": {"rev-vdW-DF2_zero_point_change_to_the_top_eV": 0.0, "rev-vdW-DF2_prefactor_over_the_top_at_300_°C_per_s": "8.9e+11", "log10_rate_constant_per_s": {"rev-vdW-DF2": [2.4, 4.1, 5.4], "r²SCAN+rVV10": [1.8, 3.6, 4.9], "optB88-vdW": [2.3, 4.1, 5.3], "RPBE": [-1.7, 0.7, 2.5], "range": [4.1, 3.4, 2.9], "range_without_RPBE": [0.6, 0.5, 0.5]}}, "backward": {"rev-vdW-DF2_zero_point_change_to_the_top_eV": 0.0, "rev-vdW-DF2_prefactor_over_the_top_at_300_°C_per_s": "3.6e+12", "log10_rate_constant_per_s": {"rev-vdW-DF2": [7.8, 8.7, 9.4], "r²SCAN+rVV10": [7.0, 8.0, 8.7], "optB88-vdW": [8.3, 9.1, 9.7], "RPBE": [5.8, 7.0, 7.9], "range": [2.5, 2.1, 1.8], "range_without_RPBE": [1.3, 1.1, 1.0]}}}, "in_rev-vdW-DF2": {"apart": {"Ti(CH3CH(CH3)O)3*": "Ti to 3 Si and 1 Ti; O to 1 Si", "Ti(CH3CH(CH3)O)2*": "Ti to 4 Si and 1 Ti; O to 1 Si", "CH3CH(CH3)O*": "O to 1 Si and 1 Ti"}, "along_the_path": {"before": {"eV_against_the_top_on_the_structures_mesh": -0.3, "parting_Ti1–O34_Å": 2.12, "bonded": "Ti to 4 Si and 1 Ti; O to 1 Si (×2)"}, "top": {"eV_against_the_top_on_the_structures_mesh": 0.0, "parting_Ti1–O34_Å": 3.34, "bonded": "Ti to 4 Si and 2 Ti; O to 1 Si and 1 Ti; O to 1 Si"}, "after": {"eV_against_the_top_on_the_structures_mesh": 0.0, "parting_Ti1–O34_Å": 3.34, "bonded": "Ti to 4 Si and 2 Ti; O to 1 Si and 1 Ti; O to 1 Si"}}, "at_the_top": {"bonds_to_the_slab_Å": {"Ti1–Si(s)": [2.73, 2.77, 2.81, 2.85], "Ti1–Ti(s)": [2.75, 3.35], "O23–Si(s)": [1.89], "O23–Ti(s)": [2.34], "O34–Si(s)": [1.68]}, "own_bonds_Å": {"C2–C6": 1.52, "C6–C8": 1.52, "Ti1–O12": 1.81, "C6–O12": 1.43, "C13–C17": 1.51, "C17–C19": 1.51, "Ti1–O23": 2.12, "C17–O23": 1.49, "C24–C28": 1.52, "C28–C30": 1.52, "C28–O34": 1.44}, "bader_charge_e": -0.67, "bader_charges_e": {"Ti1": 1.48, "C2": 0.02, "C6": 0.5, "C8": 0.03, "O12": -1.09, "C13": 0.01, "C17": 0.39, "C19": 0.02, "O23": -1.29, "C24": 0.02, "C28": 0.51, "C30": 0.01, "O34": -1.35}, "work_function_eV": {"clean": 4.68, "with_it": 3.93}, "d_band_centre_of_the_bonded_atoms_when_clean_eV": 1.08, "largest_move_of_a_slab_atom_Å": 0.72, "wavenumbers_cm-1": "39 49 55 60 62 64 78 81 91 96 115 127 134 151 166 189 199 214 227 233 252 255 266 285 314 335 351 393 394 429 443 457 473 489 512 596 744 827 843 872 900 902 907 911 916 917 941 955 1074 1094 1106 1119 1121 1130 1147 1151 1157 1308 1309 1311 1313 1316 1329 1343 1345 1352 1359 1361 1369 1417 1423 1424 1425 1429 1431 1435 1437 1439 1448 1450 1455 2836 2896 2907 2928 2933 2934 2938 2941 2945 2994 3001 3006 3009 3009 3012 3013 3015 3016 3017 3033 3040", "structure_Å": "Ti1 0.00 0.00 0.80; C2 2.98 -0.22 3.52; H3 2.55 0.35 4.36; H4 3.34 0.48 2.76; H5 3.84 -0.80 3.89; C6 1.94 -1.17 2.93; H7 2.42 -1.77 2.13; C8 1.35 -2.12 3.96; H9 0.63 -2.81 3.48; H10 0.83 -1.56 4.75; H11 2.15 -2.72 4.42; O12 0.90 -0.41 2.31; C13 -2.32 -1.75 2.94; H14 -2.24 -2.66 2.31; H15 -1.33 -1.50 3.33; H16 -2.98 -1.99 3.78; C17 -2.91 -0.59 2.17; H18 -3.89 -0.88 1.75; C19 -3.03 0.68 2.99; H20 -2.06 0.97 3.40; H21 -3.41 1.51 2.38; H22 -3.73 0.50 3.82; O23 -2.09 -0.29 0.96; C24 -0.36 5.11 3.06; H25 0.15 5.49 2.17; H26 0.06 5.61 3.95; H27 -1.43 5.37 2.99; C28 -0.18 3.60 3.17; H29 -0.69 3.24 4.09; C30 1.28 3.19 3.23; H31 1.83 3.58 2.35; H32 1.38 2.10 3.24; H33 1.76 3.61 4.13; O34 -0.88 2.94 2.10; Ti(s) 0.04 -0.13 -1.95; Ti(s) -2.72 1.01 -0.88; Si(s) -2.02 -1.38 -0.59; Si(s) 2.34 0.30 -0.59; Si(s) -0.13 -2.74 0.02; Si(s) -0.59 2.68 0.46"}}, "notes": ["Whatever has over nine atoms other than H is in a wider cell than the rest. Each energy is taken against its own cell's clean slab.", "Another path has a saddle in rev-vdW-DF2, at +0.09 eV from this top."], "run_times": ["a search for a fragment's poses with the learned potential PET-MAD (130 atoms): 1,306 s on 16 vCPUs (AMD EPYC).", "a search for a step's saddles with the learned potential PET-MAD (130 atoms): 3,086 s on 16 vCPUs (Intel Xeon).", "rev-vdW-DF2 search for a saddle and its ends in our DFT code, with the learned potential PET-MAD choosing the steps, 2 runs (130 atoms): 736 to 2,295 s each on 16 vCPUs (AMD EPYC).", "rev-vdW-DF2 relaxation of a slab in our DFT code (96 atoms): 48 s on 16 vCPUs (AMD EPYC).", "rev-vdW-DF2 single point on a slab in our DFT code, with a search for lower electronic states, 3 runs (96 to 130 atoms): 31 to 215 s each on 16 vCPUs (AMD EPYC).", "r²SCAN+rVV10 single point on a slab in our DFT code, with a search for lower electronic states, 2 runs (96 to 130 atoms): 117 to 130 s each on 16 vCPUs (AMD EPYC).", "optB88-vdW single point on a slab in our DFT code, with a search for lower electronic states, 2 runs (96 to 130 atoms): 30 to 66 s each on 16 vCPUs (AMD EPYC).", "RPBE single point on a slab in our DFT code, with a search for lower electronic states, 2 runs (96 to 130 atoms): 22 to 30 s each on 16 vCPUs (AMD EPYC).", "searches for saddles and their ends with a learned potential, and not DFT (130 atoms): 31 s on one shared H100.", "rev-vdW-DF2 force constants of an adsorbate by finite differences in our DFT code, 6 runs (130 atoms): 669 to 1,208 s each on 16 vCPUs (AMD EPYC, Intel Xeon)."]}